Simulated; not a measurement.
{"molecule": "RuEt", "what": "The cross section and rate for the ionisation of ethylruthenium by electrons, with its polarisability, in the gas", "formula": "C2H5Ru", "ligands": {"Et": "ethyl"}, "about": "Each species is calculated as one molecule in vacuum, in its lowest form found. Molecules are chosen to fill series, and some have never been made.", "series": ["The ions of MEt, in the gas", "The ions of RuX, in the gas", "The ions of RuEt(CO)ₙ, in the gas"], "method": {"structure": "The lowest form found of the neutral, a quartet, from starts that the learned potential OrbMol-v2 proposed. It was relaxed in ωB97X-D3(BJ), in PySCF.", "cross_section": "The binary-encounter-Bethe (BEB) model of Kim and Rudd (Phys. Rev. A 50, 3954), a formula with no fitted constant, on the binding and kinetic energies of Hartree–Fock orbitals from PySCF 2.15.1. Those are in def2-TZVP. The level with the largest share (99%) of the orbital that ωB97X-D3(BJ)'s ion lacks is moved to ωB97M-V's vertical ionisation energy, as is any that lies above that, and the others keep Hartree–Fock's energies, which are often too deep. The rates depend strongly on those levels, so they're rougher than the peak. It's the total over all the ions that a collision gives, but leaves out excitation followed by autoionisation. Orbitals of like energies are listed together. Atoms beyond Ne have that basis uncontracted, and SBKJC core potentials, after Huo and Kim (Chem. Phys. Lett. 319, 576). Ionisation from those cores is left out.", "on_G₀W₀'s_levels": "The same sum, on ωB97X-D3(BJ)'s orbitals in that basis, with their binding energies from PySCF's G₀W₀ (density-fitted, by analytic continuation), and with no level moved. Each estimates a band of the photoelectron spectrum, without spin–orbit coupling, though beyond about 20 eV a real band often breaks up into satellites. Levels that DFT puts deeper than 40 eV only keep DFT's energies, and are marked so. A level's make-up is Löwdin's, in the free atoms' orbitals. Each spin has levels of its own, which only roughly stand for the ion's multiplets.", "dipole_and_polarisability": "ωB97M-V without its VV10 term, in PySCF, with all electrons in x2c-TZVPPall and diffuse functions. The polarisability is the electronic part alone, from the dipole in small static fields."}, "checks_against_measurements": ["On 1 measured peak cross section of a transition metal's compound, BEB on Hartree–Fock's levels is off by 0.30 Å² (2.0%), but that is too few to judge. BEB on G₀W₀'s levels is off by 9.7%.", "The rates, and the cross sections away from the peak, aren't checked.", "On 23 measured first photoelectron bands of transition metals' compounds (mostly closed shells), G₀W₀ is off by a mean of 0.25 eV (2.6%) and at most 0.7 eV, which passes the limit of 5% that was set beforehand. Their deeper levels aren't checked.", "On 16 measured polarisabilities (of hydrides, halides, three metallocenes and OsO4), ωB97M-V is off by a mean of 0.31 Å³ (3.6%), which passes the limit of 6% that was set beforehand, as do its trends. It had no case like this one, so this counts as unchecked."], "doubts": ["Some of these results are doubtful; see the notes after them."], "vertical_ionisation_energy_eV": {"ωB97M-V": 7.31, "PBE0-D3(BJ)": 7.26, "r²SCAN-D4": 7.26, "B2GP-PLYP-D3(BJ)": 7.26, "CCSD(T)": 7.27}, "Hartree–Fock_orbitals_[binding_eV,kinetic_eV,electrons]": [[6.4, 21.4, 1, "moved to the ionisation energy"], [9.0, 65.4, 2, "moved to the ionisation energy"], [9.9, 36.9, 1], [10.6, 64.3, 2], [11.6, 62.0, 3], [12.7, 28.2, 1], [13.0, 35.8, 1], [13.4, 33.8, 2], [15.0, 26.5, 2], [15.7, 24.5, 2], [21.7, 33.9, 2], [26.7, 34.7, 2], [55.6, 60.2, 3], [61.1, 59.5, 3], [83.4, 37.2, 1], [88.0, 36.9, 1], [304.4, 435.9, 4]], "BEB_cross_section_Å²": {"8 eV": 0.234, "10 eV": 0.94, "12 eV": 1.82, "15 eV": 3.46, "20 eV": 6.27, "30 eV": 9.8, "50 eV": 12.4, "70 eV": 12.8, "100 eV": 12.3, "200 eV": 9.7, "500 eV": 5.7, "1000 eV": 3.46}, "its_peak": {"eV": 69, "Å²": 12.8}, "BEB_rate_coefficient_for_Maxwellian_electrons_m³_per_s": {"kT = 2 eV": {"value": 1.1e-15, "with_the_methods'_highest_and_lowest_ionisation_energies": [1.1e-15, 1.1e-15]}, "kT = 3 eV": {"value": 5.7e-15, "with_the_methods'_highest_and_lowest_ionisation_energies": [5.7e-15, 5.8e-15]}, "kT = 5 eV": {"value": 2.6e-14, "with_the_methods'_highest_and_lowest_ionisation_energies": [2.6e-14, 2.7e-14]}, "kT = 10 eV": {"value": 1.1e-13, "with_the_methods'_highest_and_lowest_ionisation_energies": [1.1e-13, 1.1e-13]}}, "on_G₀W₀'s_levels": {"G₀W₀_levels_[binding_eV,kinetic_eV,electrons,make-up]": [[6.8, 29.0, 1, "42% Ru 5s, 31% C 2p"], [7.3, 63.8, 2, "96% Ru 4d"], [8.6, 64.9, 2, "94% Ru 4d"], [9.0, 41.8, 1, "52% C 2p, 31% Ru 4d"], [9.2, 66.1, 2, "96% Ru 4d"], [10.1, 51.3, 1, "58% Ru 4d, 31% C 2p"], [12.1, 29.4, 2, "50% C 2p, 44% H 1s"], [12.4, 33.0, 2, "73% C 2p"], [14.0, 26.6, 2, "64% C 2p, 29% H 1s"], [14.7, 24.7, 2, "63% C 2p, 30% H 1s"], [19.3, 34.8, 2, "38% C 2s, 37% H 1s"], [23.2, 35.6, 2, "60% C 2s, 30% H 1s"], [50.3, 60.3, 3, "100% Ru 4p", "DFT's"], [52.6, 60.1, 3, "100% Ru 4p", "DFT's"], [73.9, 37.4, 1, "98% Ru 4s", "DFT's"], [75.9, 37.3, 1, "99% Ru 4s", "DFT's"], [278.7, 435.5, 4, "99% C 1s", "DFT's"]], "BEB_cross_section_Å²": {"8 eV": 0.327, "10 eV": 1.33, "12 eV": 2.6, "15 eV": 4.73, "20 eV": 7.94, "30 eV": 11.9, "50 eV": 14.5, "70 eV": 14.9, "100 eV": 14.2, "200 eV": 11.1, "500 eV": 6.47, "1000 eV": 3.91}, "its_peak": {"eV": 66, "Å²": 14.9}, "BEB_rate_coefficient_for_Maxwellian_electrons_m³_per_s": {"kT = 2 eV": 1.5e-15, "kT = 3 eV": 7.7e-15, "kT = 5 eV": 3.4e-14, "kT = 10 eV": 1.3e-13}, "agreement": "Its first level, at 6.85 eV, is 6% below ωB97M-V's vertical ionisation energy without its spin–orbit shift. Its peak is 17% above that on Hartree–Fock's levels, and its rate at kT = 3 eV is 36% above theirs."}, "in_ωB97M-V": {"dipole_moment_D": 1.61, "mean_polarisability_Å³": 11.5}, "atoms_in_ωB97X-D3(BJ)_Å": "Ru 0.000 0.000 0.000; C 0.838 0.726 -2.779; C 0.669 1.324 -1.383; H -0.108 0.333 -3.164; H 1.560 -0.096 -2.778; H 1.197 1.471 -3.501; H -0.045 2.161 -1.402; H 1.624 1.727 -1.014", "notes_on_the_results": {"doubts": ["One start of RuEt rearranged or fell apart, and ended 0.5 eV lower in the search's def2-SVP. The values are for the intact form."]}, "run_times": ["ωB97X-D3(BJ) relaxations of a neutral species, with its vibrations, and its single points in four functionals and with spin–orbit coupling, and its ions at that structure, its Hartree–Fock orbitals and its dipole in small fields, in PySCF (8 atoms): 1,005 s on 4 vCPUs (Intel Xeon).", "ωB97X-D3(BJ) single points of a neutral and its cation, with the neutral's Hartree–Fock orbitals and G0W0 levels, in PySCF (8 atoms): 46 s on 4 vCPUs (Intel Xeon)."]}